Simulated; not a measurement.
{"formula": "Ba3In2Sb4", "space_group": "Pnnm", "property": "spin–orbit splittings at the band edges", "method": {"name": "r²SCAN with spin–orbit coupling", "program": "dft", "known_error": "In our tests on 11 semiconductors with no atom heavier than tellurium, r²SCAN's split-off energies were typically 5% under the measured ones (in Carrier and Wei, arXiv:cond-mat/0403409), while its gaps are usually too narrow, and its spin splittings have had only one test against measurement (Sakano et al., arXiv:1205.3005)."}, "notes": ["The bands, and so the gap, were made self-consistent with spin–orbit coupling, with no atom moved.", "The crystal has an inversion, which with time reversal keeps every level twofold, so no band's spins are split.", "The remaining notes are on the crystal's structure and ground state.", "The ground state's two gaps alone don't show whether spin–orbit coupling has inverted the bands.", "With spin–orbit coupling a gap in r²SCAN+rVV10 is usually too narrow, unless the bands are inverted, so it needn't be nearer the real one than the gap without."], "caution": "Some of these results are doubtful; see the notes after them.", "values": {"r²SCAN_gap_without_the_coupling_eV": 0.27, "r²SCAN_gap_with_the_coupling_eV": 0.11, "valence_top_at": "Γ", "conduction_bottom_at": "Γ", "valence_spin_splitting_meV": 0, "valence_spin_splitting_coefficient_α_eV_Å": 0, "conduction_spin_splitting_meV": 0, "conduction_spin_splitting_coefficient_α_eV_Å": 0}, "structure": {"cell": {"a": 7.653, "b": 18.324, "c": 4.843}, "sites": [["Ba", "2a", 0, 0, 0], ["Ba", "4g", 0.3007, 0.1989, 0], ["In", "4g", 0.1402, 0.4138, 0], ["Sb", "4g", 0.2292, 0.5666, 0], ["Sb", "4g", 0.2367, 0.8352, 0]], "relaxed_in": "r²SCAN+rVV10", "starting_structure": "a calculated one from the Alexandria database"}, "ground_state": {"method": "r²SCAN+rVV10", "program": "dft", "energy_above_hull_meV_per_atom": 11, "magnetic_order": "none"}, "notes_on_the_results": {"notes": ["In so narrow a gap the coupling may have inverted the bands, which this calculation doesn't check.", "Without the coupling, the valence edge at Γ has three levels within 182 meV. With it, the second pair of levels there lies 142 meV lower than the first, and the third 450 meV lower. The closest fit to one threefold level has a split-off energy of 357 meV. That doesn't count as a value, since the coupling may have carried them past the other edge.", "Without the coupling, the conduction edge isn't a threefold level that lies clear of the other bands, so it gets no split-off energy.", "The remaining notes are on the crystal's structure and ground state.", "In r²SCAN+rVV10, a gap as narrow as this crystal's is often half the real one, or less."]}, "run_times": {"this_property": ["r²SCAN single point, 2 runs (18 atoms): 21 s (18 k-points) and 38 s (64 k-points) on 4 vCPUs (AMD EPYC).", "r²SCAN single point with band energies (18 atoms, 32 k-points, bands at 56 k-points): 25 s on 16 vCPUs (AMD EPYC).", "r²SCAN single point with band energies (18 atoms, 32 k-points, bands at 4 k-points): 30 s on 4 vCPUs (AMD EPYC).", "r²SCAN+SOC single point with band energies (18 atoms, 24 k-points, with a search for the band edges over many further k-points): 39 s on 16 vCPUs (AMD EPYC).", "Together these used 23 vCPU-minutes."]}}